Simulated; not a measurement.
{"formula": "K2ReO3", "space_group": "P6_3/mcm", "property": "relaxed structure and formation energy", "method": {"name": "r²SCAN", "program": "our DFT code", "known_error": "On oxides and halides in our tests, it missed measured formation enthalpies by 0.07 eV per atom and volumes by 1% on average. Its competing phases and elements may have used any of our builds. Put on one zero, their energies agreed within 0.13 meV per atom in nine of ten, but about one magnetic run in fifty ended in another state."}, "notes": ["A learned potential took the relaxation's first steps, and DFT finished it. No distortion of lower symmetry was looked for, except any that an order of spins or orbitals brings, so the crystal may be unstable against one.", "The values with spin–orbit coupling rest on a further run, with no atom moved. All the others leave it out. In our tests on six compounds, our DFT code and VASP differed by 0.01 eV per atom on average in the coupling's effect on the formation energy.", "The hull is built from a list of measured and predicted phases of these elements, in the same method. Most of those were relaxed by a learned potential and then loosely by DFT, which in a few left the potential's cell as it was.", "In our tests the cohesive energies of 22 transition metals missed by 0.4 eV per atom on average, and a compound carries its elements' errors in proportion.", "A label such as K1 counts that element's sites, in the structure's order.", "The formation energy is relative to bcc K, hcp Re and O₂ molecules.", "Our list of phases has no other structure of this formula, so none was compared.", "The gap in r²SCAN is typically 20 to 30% too narrow, by our tests.", "With spin–orbit coupling a gap in r²SCAN is usually too narrow, so it needn't be nearer the real one than the gap without."], "structure": {"cell": {"a": 6.09, "c": 13.394}, "sites": [["K", "4c", "1/3", "2/3", 0.25], ["K", "4d", "1/3", "2/3", 0], ["Re", "4e", 0, 0, 0.1628], ["O", "12k", 0.2879, 0, 0.1281]], "relaxed_in": "r²SCAN", "before_relaxation": {"source": "a guess, made by putting other elements into another crystal's structure, and relaxing or resizing it with learned potentials", "space_group": "P6_3/mcm", "cell": {"a": 6.07, "c": 13.463}, "sites": [["K", "4c", "1/3", "2/3", 0.25], ["K", "4d", "1/3", "2/3", 0], ["Re", "4e", 0, 0, 0.1623], ["O", "12k", 0.2883, 0, 0.1275]]}}, "values": {"formation_energy_eV_per_atom": -1.848, "energy_above_hull_meV_per_atom": 0, "cohesive_energy_eV_per_atom": 4.81, "band_gap_eV": 2.59, "gap_is_direct": false, "least_direct_gap_eV": 2.62, "density_g_per_cm3": 4.82, "volume_Å3_per_atom": 17.93, "magnetic_order": "none", "formation_energy_with_spin_orbit_eV_per_atom": -1.836, "band_gap_with_spin_orbit_eV": 2.36, "least_direct_gap_with_spin_orbit_eV": 2.38, "dimensions_of_bonding": 3, "is_polar": false, "nearest_neighbours_Å": {"Re–O": 1.81, "K–O": 2.72}, "neighbours": {"K1": "6 O at 2.72 Å [KO₆ trigonal prism]", "K2": "6 O at 2.78 Å [KO₆ octahedron, angles 86 to 101°]", "Re": "3 O at 1.81 Å and 1 Re at 2.34 Å [ReO₃, with angles of 114°]", "O": "1 Re at 1.81 Å and 4 K (2 at 2.72 and 2 at 2.78 Å)"}, "shortest_distances_of_other_pairs_Å": {"K–K": 3.35, "K–Re": 3.71}, "lowest_mixture_of_other_formulas": [{"formula": "K3ReO5", "space_group": "P3_121", "share_of_atoms": 0.5, "formation_energy_eV_per_atom": -1.99, "structure_is_by_analogy": true}, {"formula": "K3ReO4", "space_group": "I-42m", "share_of_atoms": 0.444, "formation_energy_eV_per_atom": -1.838, "structure_is_by_analogy": true}, {"formula": "Re", "share_of_atoms": 0.056}], "energy_above_that_mixture_meV_per_atom": -37}, "notes_on_the_results": {"notes": ["The relaxed crystal is itself among the listed phases, one built by analogy with a form of Na₂ReO₃.", "No moments survive from a start with parallel spins.", "The band gap is indirect, from M to Γ. The least direct gap lies at M."]}, "run_times": {"relaxation_and_ground_state": ["The learned potential PET-MAD, first guess at the structure, which DFT may not use (24 atoms): 18 s on 4 vCPUs (AMD EPYC).", "Our DFT code, r²SCAN single point, 3 runs (24 atoms): from 23 s (108 k-points) to 38 s (32 k-points) on 4 vCPUs (Intel Xeon), summing to 86 s.", "Our DFT code, r²SCAN relaxation (24 atoms, 32 k-points, 7 steps): 5 s on 16 vCPUs (AMD EPYC).", "Our DFT code, r²SCAN single point with band energies, 2 runs (24 atoms, 32 k-points): 10 s (bands at 40 k-points) and 11 s (bands at 19 k-points) on 16 vCPUs (Intel Xeon).", "Our DFT code, r²SCAN single point with band energies (24 atoms, 32 k-points, bands at 10 k-points): 20 s on 4 vCPUs (Intel Xeon).", "Our DFT code, r²SCAN+SOC single point with band energies, 2 runs (24 atoms, 32 k-points): 16 s (bands at 9 k-points) and 19 s (with a search for the band edges over many further k-points) on 16 vCPUs (Intel Xeon).", "Together these used 25 vCPU-minutes."]}}